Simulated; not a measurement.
{"formula": "Ni2Si", "space_group": "Pmmn", "property": "optical response and colour of a metal", "method": {"name": "r²SCAN", "program": "dft", "known_error": "In our tests on 21 metals, its reflectance near 633 nm missed the measured one by 4 percentage points in the median, but by 19 to 28 in copper, TiN and AuAl₂, and in an earlier test by 38 in VN."}, "notes": ["The spectrum is that of independent particles, without local fields or spin–orbit coupling. The free electrons' damping isn't calculated, but taken as 0.1 eV. The transitions between bands are smeared by 0.1 eV, and their lifetimes, which would smooth peaks and dips, are left out.", "A reflectance is a flat surface's at normal incidence, and the colour is that of its mirror reflection in daylight. They and ε are means over polarisations. The film is free-standing and has that mean ε, and the sunlight is AM1.5G. The sphere is far smaller than the wavelength, and a value for a range is a mean over photon energy.", "The lowest plasmon is taken as the first energy at which ε₁ rises through zero with an ε₂ under 2, or under 5 if that zero is sharp. The strongest peak of energy loss can lie far higher. Over 8 eV ε₁ often grazes zero, so the plasmon can be many eV wide, and another zero could have counted. Its energy hasn't been tested against measurement."], "structure": {"origin_choice": 2, "cell": {"a": 2.699, "b": 3.753, "c": 6.381}, "sites": [["Ni", "2a", 0.25, 0.25, 0.1094], ["Ni", "2b", 0.25, 0.75, 0.5504], ["Si", "2a", 0.25, 0.25, 0.756]], "relaxed_in": "r²SCAN", "starting_structure": "a calculated one from the Alexandria database"}, "values": {"unscreened_plasma_energy_of_free_electrons_eV": 4.3, "least_unscreened_plasma_energy_over_polarisations_eV": 2.95, "polarisation_of_plasmon_and_onset": "along b", "lowest_plasmon_eV": 20.47, "interband_onset_eV": null, "reflectance_percent": {"450 nm": 46, "550 nm": 55, "633 nm": 56, "650 nm": 57}, "permittivity_at_633_nm": {"ε1": -1.9, "ε2": 20}, "interband_ε2": {"0.5 eV": 48, "0.75 eV": 32, "1 eV": 30, "1.25 eV": 27, "1.5 eV": 26, "2 eV": 19, "3 eV": 9.4, "5 eV": 11}, "plasmonic_quality_−ε1/ε2_at_633_nm": 0.1, "colour_CIELAB": {"L*": 79, "a*": -2, "b*": 8, "C*": 8}, "sunlight_absorbed_by_an_opaque_piece_percent": 44, "daylight_through_a_10_nm_film_percent": 26, "width_of_hyperbolic_range_eV": 0.0, "absorption_of_a_small_sphere_in_water_um2_per_um3": {"400 to 700 nm": 19, "700 to 1350 nm": 5.1}, "mean_interband_ε2_from_800_to_2500_nm": 33}, "measured": ["Measured on Ni2Si (Pnma): plasma energy 2.4 eV (optical)."], "ground_state": {"method": "r²SCAN", "program": "dft", "energy_above_hull_meV_per_atom": 51, "magnetic_order": "none"}, "notes_on_the_results": {"notes": ["The free electrons' plasma energy is 4.30 eV (4.5 along a, 5.2 along b and 3.0 along c). The plasmon is given for light polarised along b, where the crystal conducts best. That polarisation's ε₁ first rises through zero at 3.10 eV, but with an ε₂ of 8.9 that is too damped to count as a plasmon. The lowest zero that is sharp, or has little loss, is the plasmon at 20.47 eV.", "Up to 8 eV, the mean ε₂ of the transitions between bands has local peaks of 58 at 0.6 eV and 11 at 5.3 eV. For light polarised along b, the ε₂ of the transitions between bands is already over 1 at 0.3 eV, the lowest energy that is looked at, so no onset is given. A clear window, in which it stays under 1 just above the plasmon, is looked for only where the plasmon lies under 5 eV.", "At 633 nm, by axis, ε is 4.3 + 20i along a, −3.9 + 15i along b and −6.1 + 25i along c. Depending on the polarisation, it reflects 50% along a, 55% along b and 62% along c, a contrast of 12 points.", "Between 0.5 and 5 eV, a small sphere of it in water absorbs with its most prominent peak at 3.16 eV, where its cross-section for each volume is 33 μm² per μm³ and ε is 0.20 + 7.3i for the polarisation that absorbs most. The sphere's plasmon needs ε₁ near −3.5 and a small ε₂.", "From 0.82 eV to 2.19 eV, ε₁ is negative for one polarisation and positive for another, and that is the widest of several such stretches. But to count as hyperbolic it has to be larger in size than ε₂ in both, and no such range is 0.05 eV wide. Within that stretch it comes nearest at 1.72 eV, where ε is 7.8 + 20i along a, −8.4 + 22i along b and −2.4 + 31i along c.", "The remaining notes are on the crystal's structure and ground state.", "The crystal lies 51 meV per atom above another structure of this formula, a measured one (COD 2310985) in space group Pnma."]}, "run_times": {"this_property": ["r²SCAN single point with independent-particle optics (6 atoms, 880 k-points, 43 empty bands): 17 min on 4 vCPUs (AMD EPYC)."]}}